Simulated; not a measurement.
{"formula": "C4H10N10O8P2Zn3", "space_group": "C2/c", "property": "Bader charges", "method": {"name": "r²SCAN+rVV10, with Bader's analysis of the density", "program": "our DFT code", "known_error": "In our tests on over 100 crystals, our DFT code's and VASP's mean charges of an element differed by 0.01 e in the median, and by about 0.3 e at most, in perchlorates, where our DFT code's match a calculation with all the electrons."}, "notes": ["Sites are numbered by element in the order of the structure's list, and are given only where an element's atoms differ by 0.05 e or more.", "A Bader charge is not an oxidation state: in a salt it's usually smaller, and in an alloy it also counts how the atoms share the space.", "Our own script averages the atoms' charges, and gives any maximum of the density on a bond between two like atoms of a non-metal or metalloid to those atoms.", "The remaining notes are on the crystal's structure and ground state.", "The gap in r²SCAN+rVV10 is typically 20 to 30% too narrow, by our tests."], "values": {"mean_charges_e": {"Zn": 1.35, "C": 1.69, "P": 3.87, "O": -1.52, "N": -1.14, "H": 0.5}, "charges_of_unlike_sites_e": {"N1": -1.3, "N2": -0.88, "N3": -0.91, "N4": -1.31, "N5": -1.29, "H1": 0.47, "H2": 0.49, "H3": 0.56, "H4": 0.49, "H5": 0.49}, "mean_basin_volumes_Å3": {"Zn": 10.9, "C": 4.8, "P": 2.8, "O": 16.3, "N": 14.1, "H": 2.7}}, "structure": {"cell": {"a": 18.844, "b": 5.127, "c": 16.147, "beta": 114.19}, "sites": [["Zn", "4e", 0, 0.225, 0.25], ["Zn", "8f", 0.1819, 0.4331, 0.0342], ["C", "8f", 0.0746, 0.3584, 0.1273], ["C", "8f", 0.1473, 0.3108, 0.6852], ["P", "8f", 0.1462, 0.0724, 0.4166], ["O", "8f", 0.0669, 0.0207, 0.8423], ["O", "8f", 0.1426, 0.3687, 0.4248], ["O", "8f", 0.1597, 0.0606, 0.0081], ["O", "8f", 0.2099, 0.0107, 0.8854], ["N", "8f", 0.0403, 0.1584, 0.0716], ["N", "8f", 0.0583, 0.4298, 0.1963], ["N", "8f", 0.1053, 0.3568, 0.7328], ["N", "8f", 0.1294, 0.4877, 0.6177], ["N", "8f", 0.202, 0.8742, 0.2037], ["H", "8f", 0.008, 0.0386, 0.0924], ["H", "8f", 0.0734, 0.0735, 0.0425], ["H", "8f", 0.0978, 0.2455, 0.7819], ["H", "8f", 0.2076, -0.001, 0.7542], ["H", "8f", 0.2131, 0.0627, 0.6506]], "relaxed_in": "r²SCAN+rVV10", "starting_structure": "a measured one from the Crystallography Open Database"}, "ground_state": {"method": "r²SCAN+rVV10", "program": "our DFT code", "energy_above_hull_meV_per_atom": 44, "magnetic_order": "none"}, "run_times": {"this_property": ["Our DFT code, r²SCAN+rVV10 single point with Bader charges (74 atoms, 54 k-points): 58 s on 16 vCPUs (AMD EPYC)."]}}